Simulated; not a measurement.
{"formula": "CoScO3", "space_group": "Pnma", "property": "band gap", "method": {"name": "HSE06, without phonons or spin–orbit coupling, but for the values that name the coupling", "program": "dft", "known_error": "In our tests on eight compounds of Cr, Fe, Co or Ni without moments, HSE06's gap was always wider than the measured one, by 0.5 to 2.3 eV, about as much as it lay above plain r²SCAN's."}, "notes": ["If this gap lies between the filled and the empty d levels of Co, HSE06 may overstate it, since in pyrite it sets such levels over 1 eV farther apart than GW does (Zhang and Jiang, 2021, Front. Chem. 9, 747972).", "Coordinates of k are in the reciprocal axes of the conventional cell."], "structure": {"cell": {"a": 5.27, "b": 7.155, "c": 4.912}, "sites": [["Co", "4a", 0, 0, 0], ["Sc", "4c", 0.0795, 0.25, 0.4725], ["O", "4c", 0.451, 0.25, 0.6292], ["O", "8d", 0.1924, 0.5641, 0.6846]], "relaxed_in": "r²SCAN+U (U = 2.3 eV on Co)", "starting_structure": "a calculated one from the Materials Project"}, "values": {"band_gap_eV": 3.36, "gap_type": "indirect", "valence_top_at": "zone-boundary point k = (0.5, 0, 0.5)", "conduction_bottom_at": "Γ", "least_direct_gap_eV": 3.4, "least_direct_gap_at": "zone-boundary point k = (0.5, 0, 0.5)", "band_gap_with_spin_orbit_eV": 3.36}, "ground_state": {"method": "r²SCAN+U", "program": "dft", "energy_above_hull_meV_per_atom": 46, "band_gap_eV": 2.06, "magnetic_order": "none"}, "notes_on_the_results": {"notes": ["Spin–orbit coupling doesn't change the gap in r²SCAN on this structure, and so is taken not to change HSE06's."]}, "run_times": {"this_property": ["HSE06 single point with band energies (20 atoms, 64 k-points, bands at 3 k-points): 21 s on 16 vCPUs (AMD EPYC).", "r²SCAN single point, 2 runs (20 atoms): 21 s (72 k-points) and 37 s (200 k-points) on 4 vCPUs (Intel Xeon).", "r²SCAN single point with band energies (20 atoms, 72 k-points, bands at 91 k-points): 8 s on 16 vCPUs (Intel Xeon).", "r²SCAN single point with band energies (20 atoms, 72 k-points, bands at 19 k-points): 21 s on 4 vCPUs (Intel Xeon).", "r²SCAN+SOC single point with band energies (20 atoms, 72 k-points, with a search for the band edges over many further k-points): 44 s on 16 vCPUs (Intel Xeon).", "Together these used 25 vCPU-minutes.", "Of these, the runs added for a hybrid functional (methods run: HSE06) used 5.6 vCPU-minutes.", "Of these, the runs added for a study of the band edges with spin–orbit coupling (methods run: r²SCAN, r²SCAN+SOC) used 19 vCPU-minutes.", "A calculation may also rest on runs that weren't added for it."]}}